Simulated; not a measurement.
{"material": "amorphous SiO₂/largely crystalline HfO₂ with an oxide layer of 50% Pa and 50% Ti, at 3.6×10¹⁴ cations/cm²", "family": "thinner and thicker dipole layers between amorphous silica and largely crystalline hafnia", "design": {"dopant": "Pa", "codopant": "Ti", "share": 50, "cations": 4}, "added_cations_1e14_per_cm2": {"Pa": 1.81, "Ti": 1.81}, "method": "Learned potentials made this structure. NEP89 quenched the two films, and PET-MAD relaxed them, and then, with every mass set to 25 u, melted the middle of the stack at 5000 K, held it at 3200 K for 4.5 ps, cooled it to 1400 K in 9 ps and then to 100 K, and relaxed it. r²SCAN at 500 eV (PAW, Γ point, dipole correction) then relaxed it for up to 12 steps, towards 0.12 eV/Å. Atoms tagged 0 stayed where the potentials put them, and those tagged 2 moved as one body. The undoped stacks' and crystalline oxides' values were calculated beforehand in the DFT code, with the same PAW files. A threshold shift is the vacuum step of a blank, which is the same stack with a layer of HfO₂, less this stack's. The blank's layer has as many cations as this one. What HSE06 adds to the blank is taken from a blank with eight. No cell was tested for whether bonds still join the silica to the hafnia.", "check_against_measurements": "At this dose the method failed its check. With La, Al and Y, mean shifts from the blank were 0.165 V off, where predicting no shift gives 0.166, though the three came out in the measured order. From the stack with no layer, which wasn't the check's zero, they were 0.05 V off. The measured values were interpolated or scaled from other doses, and the other elements and quantities are unchecked at this one. No measured shift was compared for Pa. Measured with Ti alone, in other stacks: about +0.25 V for 1 nm of its oxide (Maeng et al., Applied Physics Letters 96, 082905, 2010).", "limits": "There is no silicon channel, gate metal or fixed charge, and the layer was put at the interface by hand. The potentials have no explicit long-range electrostatics. PET-MAD's energies favour large dipoles more than r²SCAN's do, so it probably exaggerates differences between layers. The slab's free faces can set its gap. The melt's height is fixed by an assumed volume for each oxide, which the added thickness mostly repeats.", "note": "This is one small glass. Its step scatters from glass to glass by 0.6 to 1.2 V, depending on the layer, so only the mean of many is a prediction. A state's shares are as the DFT code divides it among the atoms, and another division would give other shares.", "zero_of_the_shifts": "The blank only adds HfO₂ to HfO₂, which should shift nothing, yet its vacuum step lies 0.21 ± 0.05 V from that of the stack with no layer, for an unknown cause. So the zero of these shifts is unsure by about that much, and those from the blank were mostly more negative than the measured ones. This layer's mean shift is negative from the blank and positive from the stack with no layer, so the calculation doesn't show which way it moves a threshold.", "threshold_shift_of_all_cells_V": {"mean": -0.113, "standard_error": 0.058, "cells": 128, "mean_from_the_stack_with_no_layer": 0.1}, "r2SCAN": {"vacuum_step_hafnia_less_silica_eV": -0.51, "slab_gap_eV": 2.165, "highest_filled_state_shares": {"Si": 0.0, "O": 0.94, "Hf": 0.06, "Pa": 0.0, "Ti": 0.0}, "lowest_empty_state_shares": {"Si": 0.0, "O": 0.13, "Hf": 0.01, "Pa": 0.86, "Ti": 0.01}, "threshold_shift_V": -1.659, "largest_force_left_eV_per_angstrom": 0.048, "dopants": {"Pa": {"effective_coordination_number": 6.37, "oxygen_bond_angstrom": 2.223, "share_of_its_oxygens_on_Si": 0.17, "share_of_its_oxygens_on_Hf": 0.75}, "Ti": {"effective_coordination_number": 4.87, "oxygen_bond_angstrom": 1.895, "share_of_its_oxygens_on_Si": 0.25, "share_of_its_oxygens_on_Hf": 0.62}}, "Si_O_Si_bridges": 45, "oxygens_on_one_Si": 6, "O_O_bonds": 0}, "structure_from_the_learned_potentials": {"cell_angstrom": [10.5, 10.5, 29.0], "elements": "Si Si O O Si O Si O Si Si O O O O O O Si O O Si O O Si O O O O O Si O O O O Si O O Si Si O O Si O Si Si O O Si Si O O O O O O Si O O O O O O O Si O O Si O Si Si O O Si O O O O O O Hf O Hf O O O Hf O O O O O O O Hf O O Hf O O O Hf O Hf Hf Hf Hf O Hf O Hf Hf O Hf O O O O O Hf O O Hf Hf O O Hf Hf O O O O O O O O O Hf Hf O O O Hf O Hf Hf Pa O Pa O O O Ti O Ti O O O O", "tags": "0101000011100001110111100100111111100110000111000101011000111001111011102221111221112111112212221111212212212112212121122121211112111222112111121111111111111", "positions_angstrom": [[4.026, 0.804, 6.455], [8.162, 4.476, 13.334], [7.85, 9.579, 5.609], [8.512, 8.121, 12.225], [6.425, 9.243, 6.367], [7.815, 1.216, 8.823], [9.622, 6.257, 6.284], [5.628, 2.714, 9.103], [4.445, 7.088, 12.494], [1.75, 3.26, 10.467], [1.414, 5.564, 12.16], [0.784, 2.546, 5.764], [5.471, 4.987, 5.816], [0.204, 5.222, 5.584], [9.85, 6.064, 7.903], [5.957, 7.488, 12.048], [7.145, 2.478, 9.595], [1.962, 9.881, 9.825], [6.724, 6.075, 7.876], [7.014, 5.445, 9.328], [0.414, 4.139, 10.009], [3.263, 3.909, 10.345], [0.85, 4.239, 12.905], [9.876, 7.841, 5.938], [8.093, 5.905, 5.775], [1.23, 8.934, 14.34], [2.8, 4.302, 5.704], [1.184, 4.244, 7.777], [7.459, 6.988, 11.672], [7.015, 2.034, 11.135], [1.414, 6.382, 9.533], [1.962, 1.909, 9.654], [5.943, 0.968, 13.495], [4.601, 3.982, 9.414], [5.581, 5.11, 10.046], [3.598, 0.368, 7.989], [8.024, 10.09, 8.733], [1.907, 6.653, 11.071], [1.348, 4.125, 14.444], [4.524, 2.376, 6.299], [1.084, 0.961, 6.068], [5.212, 10.276, 5.983], [9.383, 9.387, 6.179], [8.823, 9.644, 11.689], [7.332, 5.219, 14.556], [3.762, 8.244, 13.409], [1.238, 4.073, 6.165], [2.177, 0.593, 8.778], [4.113, 4.438, 7.956], [4.486, 5.758, 13.416], [6.049, 7.687, 5.968], [3.514, 6.84, 11.177], [2.629, 0.649, 5.587], [8.108, 9.592, 10.238], [7.19, 1.544, 12.664], [6.734, 9.429, 7.969], [9.28, 9.691, 7.784], [1.032, 0.646, 7.655], [7.822, 3.98, 9.343], [1.392, 2.984, 12.026], [1.232, 8.028, 11.529], [10.432, 10.447, 5.486], [4.257, 4.004, 6.399], [8.236, 0.301, 12.65], [7.689, 6.712, 10.082], [1.374, 9.614, 11.31], [10.351, 10.114, 11.476], [0.467, 5.274, 8.797], [2.711, 9.409, 13.823], [7.679, 5.462, 12.162], [2.367, 10.234, 12.445], [6.55, 6.152, 6.282], [5.594, 9.773, 22.702], [8.06, 8.354, 21.359], [3.045, 9.896, 22.815], [1.349, 1.217, 17.076], [9.7, 6.46, 14.862], [0.948, 8.682, 17.064], [2.645, 9.996, 17.362], [0.068, 9.924, 22.858], [9.896, 1.35, 22.505], [4.003, 2.745, 14.513], [0.375, 8.32, 20.854], [1.527, 2.642, 19.173], [9.663, 4.687, 22.372], [3.847, 1.339, 17.059], [9.34, 9.792, 18.733], [4.19, 6.165, 18.691], [3.433, 4.604, 16.574], [0.355, 4.65, 20.702], [3.156, 6.554, 22.743], [8.084, 4.502, 21.188], [5.281, 1.246, 18.665], [0.66, 3.013, 22.652], [8.529, 6.38, 22.833], [6.816, 9.958, 21.132], [8.981, 1.105, 16.986], [6.247, 2.941, 15.892], [5.578, 4.729, 20.767], [2.592, 6.314, 17.413], [5.624, 1.298, 20.896], [5.156, 8.002, 18.577], [4.299, 8.236, 22.254], [1.989, 3.009, 21.126], [7.848, 9.898, 17.296], [2.812, 8.263, 20.839], [1.701, 9.96, 21.209], [6.658, 2.754, 18.608], [4.351, 1.05, 22.506], [0.002, 1.147, 18.579], [6.575, 6.581, 19.324], [9.721, 8.029, 22.41], [0.469, 6.439, 22.714], [5.416, 8.421, 20.58], [2.89, 4.801, 20.898], [6.655, 8.182, 17.175], [5.877, 1.74, 23.514], [5.738, 4.731, 18.756], [4.195, 9.94, 18.686], [8.747, 2.959, 23.214], [7.025, 6.328, 21.316], [2.577, 2.931, 17.532], [8.135, 0.87, 21.784], [9.463, 2.923, 18.699], [4.419, 4.937, 22.408], [8.03, 2.864, 17.111], [6.775, 10.243, 19.102], [3.54, 8.09, 17.148], [1.436, 6.616, 19.057], [3.575, 3.014, 22.577], [1.463, 9.986, 19.1], [7.895, 4.846, 18.026], [0.213, 1.094, 20.758], [5.648, 6.766, 22.69], [2.829, 1.145, 20.985], [1.782, 6.464, 21.145], [4.984, 1.162, 15.211], [1.518, 6.56, 15.687], [6.107, 4.292, 23.194], [4.185, 3.147, 18.779], [10.417, 8.098, 18.84], [8.923, 8.673, 15.987], [9.905, 4.951, 18.854], [6.936, 2.807, 22.274], [7.902, 6.414, 16.37], [1.028, 4.561, 17.386], [5.037, 4.463, 14.998], [7.606, 2.95, 13.39], [9.745, 4.311, 13.1], [3.403, 10.253, 15.05], [0.204, 8.003, 15.498], [9.311, 6.626, 19.821], [0.316, 5.046, 15.629], [9.821, 6.59, 17.411], [5.867, 5.642, 16.68], [9.229, 4.131, 16.01], [6.249, 0.54, 16.741]]}, "structure_after_r2SCAN": {"cell_angstrom": [10.5, 10.5, 29.0], "elements": "Si Si O O Si O Si O Si Si O O O O O O Si O O Si O O Si O O O O O Si O O O O Si O O Si Si O O Si O Si Si O O Si Si O O O O O O Si O O O O O O O Si O O Si O Si Si O O Si O O O O O O Hf O Hf O O O Hf O O O O O O O Hf O O Hf O O O Hf O Hf Hf Hf Hf O Hf O Hf Hf O Hf O O O O O Hf O O Hf Hf O O Hf Hf O O O O O O O O O Hf Hf O O O Hf O Hf Hf Pa O Pa O O O Ti O Ti O O O O", "tags": "0101000011100001110111100100111111100110000111000101011000111001111011102221111221112111112212221111212212212112212121122121211112111222112111121111111111111", "positions_angstrom": [[4.026, 0.804, 6.455], [8.328, 4.491, 13.38], [7.85, 9.579, 5.609], [8.571, 8.178, 12.235], [6.425, 9.243, 6.367], [7.815, 1.216, 8.823], [9.622, 6.257, 6.284], [5.628, 2.714, 9.103], [4.579, 6.938, 12.588], [1.758, 3.264, 10.445], [1.425, 5.526, 12.196], [0.784, 2.546, 5.764], [5.471, 4.987, 5.816], [0.204, 5.222, 5.584], [9.85, 6.064, 7.903], [6.047, 7.419, 12.064], [7.145, 2.478, 9.593], [2.028, 9.916, 9.876], [6.724, 6.075, 7.876], [7.029, 5.445, 9.327], [0.404, 4.13, 10.008], [3.27, 3.919, 10.334], [0.97, 4.17, 12.948], [9.876, 7.841, 5.938], [8.093, 5.905, 5.775], [1.516, 8.872, 14.491], [2.8, 4.302, 5.704], [1.184, 4.244, 7.777], [7.564, 7.004, 11.686], [7.007, 2.042, 11.136], [1.46, 6.336, 9.569], [1.967, 1.937, 9.602], [6.085, 0.956, 13.544], [4.612, 3.986, 9.413], [5.602, 5.106, 10.048], [3.598, 0.368, 7.989], [8.024, 10.09, 8.733], [1.992, 6.585, 11.112], [1.565, 4.05, 14.449], [4.524, 2.376, 6.299], [1.084, 0.961, 6.068], [5.212, 10.276, 5.983], [9.383, 9.387, 6.179], [8.932, 9.688, 11.692], [7.638, 5.216, 14.683], [3.93, 8.123, 13.485], [1.238, 4.073, 6.165], [2.177, 0.593, 8.778], [4.113, 4.438, 7.956], [4.772, 5.64, 13.549], [6.049, 7.687, 5.968], [3.602, 6.67, 11.304], [2.629, 0.649, 5.587], [8.22, 9.62, 10.239], [7.262, 1.585, 12.657], [6.734, 9.429, 7.969], [9.28, 9.691, 7.784], [1.032, 0.646, 7.655], [7.831, 3.977, 9.333], [1.463, 2.944, 12.01], [1.384, 7.995, 11.549], [10.432, 10.447, 5.486], [4.257, 4.004, 6.399], [8.376, 0.401, 12.611], [7.737, 6.688, 10.095], [1.514, 9.582, 11.378], [10.489, 10.079, 11.569], [0.467, 5.274, 8.797], [2.963, 9.354, 13.9], [7.918, 5.528, 12.233], [2.544, 10.148, 12.517], [6.55, 6.152, 6.282], [6.071, 9.659, 22.864], [8.537, 8.239, 21.522], [3.522, 9.782, 22.978], [1.762, 1.095, 17.224], [10.088, 6.352, 15.051], [1.396, 8.527, 17.249], [3.069, 9.862, 17.559], [0.545, 9.81, 23.021], [10.373, 1.236, 22.668], [4.292, 2.663, 14.882], [0.857, 8.205, 21.02], [1.994, 2.526, 19.312], [10.14, 4.573, 22.535], [4.254, 1.172, 17.25], [9.783, 9.68, 18.885], [4.611, 6.05, 18.845], [3.823, 4.541, 16.711], [0.833, 4.519, 20.862], [3.633, 6.44, 22.905], [8.561, 4.388, 21.351], [5.706, 1.108, 18.832], [1.137, 2.899, 22.814], [9.006, 6.265, 22.996], [7.293, 9.844, 21.295], [9.375, 1.004, 17.141], [6.654, 2.8, 15.965], [6.056, 4.597, 20.926], [3.01, 6.236, 17.57], [6.101, 1.183, 21.059], [5.591, 7.872, 18.759], [4.776, 8.122, 22.416], [2.466, 2.895, 21.289], [8.264, 9.801, 17.46], [3.289, 8.149, 21.002], [2.178, 9.845, 21.371], [7.076, 2.626, 18.714], [4.828, 0.936, 22.668], [0.441, 1.045, 18.738], [7.015, 6.456, 19.469], [10.198, 7.914, 22.573], [0.946, 6.325, 22.877], [5.898, 8.306, 20.747], [3.367, 4.687, 21.061], [7.086, 8.047, 17.355], [6.354, 1.626, 23.676], [6.166, 4.602, 18.92], [4.632, 9.804, 18.878], [9.224, 2.845, 23.377], [7.502, 6.214, 21.478], [3.008, 2.815, 17.657], [8.612, 0.755, 21.947], [9.899, 2.812, 18.828], [4.896, 4.823, 22.57], [8.449, 2.77, 17.246], [7.224, 10.149, 19.252], [3.99, 7.983, 17.291], [1.862, 6.49, 19.217], [4.052, 2.9, 22.739], [1.906, 9.872, 19.266], [8.326, 4.732, 18.199], [0.682, 0.994, 20.915], [6.125, 6.652, 22.852], [3.306, 1.031, 21.147], [2.26, 6.349, 21.307], [5.331, 1.036, 15.376], [1.909, 6.448, 15.835], [6.584, 4.178, 23.356], [4.621, 3.038, 18.895], [10.845, 7.984, 19.035], [9.327, 8.53, 16.199], [10.343, 4.832, 19.052], [7.414, 2.692, 22.437], [8.311, 6.307, 16.572], [1.422, 4.436, 17.525], [5.417, 4.352, 15.157], [7.592, 3.039, 13.357], [9.875, 4.159, 13.185], [3.74, 10.175, 15.093], [0.593, 7.89, 15.684], [9.765, 6.501, 20.062], [0.71, 4.943, 15.78], [10.206, 6.483, 17.621], [6.291, 5.458, 16.848], [9.573, 4.085, 16.152], [6.642, 0.377, 16.848]]}, "run_times": ["melt and quench of 2 cells with the learned potential PET-MAD, 64 runs (157 atoms): 2,881 to 5,072 s each on 4 vCPUs (AMD EPYC, Intel Xeon).", "r²SCAN relaxation, 128 runs (157 atoms): 194 to 1,286 s each on 16 vCPUs (AMD EPYC, Intel Xeon).", "HSE06 single point, 4 runs (157 atoms): 409 to 692 s each on 16 vCPUs (AMD EPYC)."]}